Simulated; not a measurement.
{"formula": "SnO", "space_group": "Pmn2_1", "property": "doping limits", "method": {"name": "r²SCAN+rVV10 supercells of the charged native defects, at one k-point, corrected for their size, and set against HSE06's band edges", "program": "VASP 6.6.1, with our DFT code for the band edges and the permittivity, and pydefect 0.10.1 for the correction", "known_error": "Where two crystals' limits differed by 0.75 eV or more, the one with the lower value had reached the higher measured carrier density in 26 of 26 p-type pairs, mostly against three oxides, and 36 of 47 n-type ones, and in wide gaps the limits can be too hopeful by 0.7 eV or more."}, "notes": ["The limits are from vacancies of Sn and O; interstitial Sn and O; the antisites O on Sn and Sn on O. Net charges are in brackets, with any spin. With its electrons paired, each is taken at its usual charges, or, if it has none, at growing charges of both signs, up to one that is too great for it, and beyond 4 only as far as its ions' full charges lead. Unpaired electrons are tried where one of those states has a level for them. A listed state needn't be the defect's stable one anywhere in the gap, and at a high charge may include carriers that the host traps beside it. The supercell has 48 atoms, and its images lie 9.9 Å apart. There, at one mean-value k-point, away from Γ, VASP relaxed 39 defect structures with PBEsol, and then, with r²SCAN+rVV10, each defect's best at each charge that it held. A relaxation stops, often at its first step in the second functional, once it is predicted to gain under 4 meV more in the first or 8 meV in the second, and that gain is counted. One that runs out of steps may have up to 50 meV left. The size correction (after Kumagai and Oba) uses a static permittivity of 9.5 to 13.9 by axis.", "A limit is the Fermi level at which the first of these native defects costs nothing, and says nothing of whether a dopant dissolves or is shallow.", "The remaining notes are on the crystal's structure and ground state.", "A real form can lie above another if it is made at high pressure or temperature. DFT can also misrank two forms, as r²SCAN puts rutile above anatase, and hcp Co above bcc.", "The gap in r²SCAN+rVV10 is typically 20 to 30% too narrow, by our tests."], "caution": "Some of these results are doubtful; see the notes after them.", "values": {"host_band_gap_eV": 2.08, "p_type_limit_above_valence_band_eV": 0.05, "n_type_limit_below_conduction_band_eV": -0.03, "growth_for_these_limits": "the only one that competing phases leave"}, "structure": {"cell": {"a": 3.303, "b": 5.757, "c": 4.001}, "sites": [["Sn", "2a", 0, 0.2295, 0], ["O", "2a", 0, 0.8936, 0.2156]], "relaxed_in": "r²SCAN+rVV10", "starting_structure": "a calculated one from the Materials Project"}, "ground_state": {"method": "r²SCAN+rVV10", "program": "our DFT code", "energy_above_hull_meV_per_atom": 130, "magnetic_order": "none"}, "notes_on_the_results": {"notes": ["Aligned by the mean electrostatic potential, HSE06's valence-band top lies 0.27 eV below r²SCAN+rVV10's, and its conduction-band bottom 0.16 eV above r²SCAN+rVV10's, whose gap is 1.65 eV with the supercell's settings. These values leave out spin–orbit coupling, which narrows the ground state's gap by 0.08 eV. The chemical potentials are bounded by the crystal's competing phases, calculated in our DFT code with r²SCAN+rVV10 at 0 K, and by O₂ at 1000 K and 1 bar, with free energies from CODATA and the NIST-JANAF tables. Any lower form of its own formula is ignored. These energies put the crystal 130 meV per atom above its competing phases of other formulas, so it is taken as level with them, which narrows the chemical potentials' range or fixes them. No growth is in equilibrium with so unstable a crystal. Its own atoms' chemical potentials are on average 0.13 eV higher than those that are used, and one element's may be many times that, which could shift a limit either way.", "p-type limit: 0.05 eV, counted from the valence-band top into the gap. With the Fermi level there, the O vacancy (2+) costs nothing. By HSE06's edges that is too near the edge to tell whether p-type doping is hindered. This is with chemical potentials, counted from the elements at 0 K, of 0.00 eV for Sn and −2.93 eV for O, in equilibrium with elemental Sn and solid SnO₂ from the Materials Project.", "In that growth, with the Fermi level at the valence-band top, the formation energies, in the order in which the donors would pin it, are −0.11 eV for the O vacancy (2+), 0.17 eV for interstitial Sn (2+), 0.63 eV for interstitial Sn (3+, spin 1/2), 1.01 eV for Sn on O (4+), 1.42 eV for interstitial Sn (4+), 1.14 eV for Sn on O (3+, spin 1/2), 1.06 eV for Sn on O (2+), 1.10 eV for interstitial Sn (+, spin 1/2) and 1.76 eV for Sn on O (+, spin 1/2). Where a defect costs more at a greater charge, by these energies it never takes that charge with the Fermi level in the gap. For O on Sn (2+) and O on Sn (4+) there is only a rough estimate from PBEsol, by which each would pin the Fermi level later. Around the O vacancy (2+), its 3 nearest Sn (at first 2.12 Å away) move about 0.4 Å outwards.", "n-type limit: −0.03 eV, counted from the conduction-band bottom into the gap, and so inside the band. Only with the Fermi level there would the Sn vacancy (2−) cost nothing. By HSE06's edges that is too near the edge to tell whether n-type doping is hindered. This is in the same growth.", "In that growth, with the Fermi level at the conduction-band bottom, the formation energies, in the order in which the acceptors would pin it, are 0.06 eV for the Sn vacancy (2−), 0.23 eV for interstitial O (2−), 2.36 eV for Sn on O (3−, spin 1/2), 1.88 eV for Sn on O (2−), 1.25 eV for interstitial O (−, spin 1/2), 1.90 eV for the Sn vacancy (−, spin 1/2), 2.15 eV for Sn on O (−, spin 1/2), 4.40 eV for O on Sn (2−) and 6.13 eV for O on Sn (−, spin 1/2). Where a defect costs more at a greater charge, by these energies it never takes that charge with the Fermi level in the gap. For a lower form of O on Sn (2−), O on Sn (4−) and Sn on O (4−) there is only a rough estimate from PBEsol, by which each would pin the Fermi level later. Around the Sn vacancy (2−), its 3 nearest O (at first 2.12 Å away) move by 0.1 to 0.5 Å outwards.", "A hole or an electron in a wide orbital that is made of a band's own states is taken to move with that band's edge from r²SCAN to HSE06. The formation energies above include that change, which is 0.54 eV for interstitial Sn (4+), 0.27 eV for interstitial Sn (3+, spin 1/2), 0.27 eV for the Sn vacancy (−, spin 1/2), 0.27 eV for O on Sn (−, spin 1/2) and 0.16 eV for Sn on O (3−, spin 1/2).", "The remaining notes are on the crystal's structure and ground state.", "Another structure of this formula, a measured one (COD 1100021) in space group P4/nmm, lies 91 meV per atom below the crystal."]}, "run_times": {"this_property": ["Our DFT code, r²SCAN single point, 2 runs (4 atoms): 3 s (120 k-points) and 7 s (490 k-points) on 4 vCPUs (Intel Xeon 6975P-C).", "Our DFT code, r²SCAN single point with band energies, 3 runs (4 atoms, 120 k-points): from 3 s (bands at 20 k-points) to 8 s (bands at 151 k-points) on 4 vCPUs, summing to 15 s.", "Our DFT code, HSE06 single point with band energies (4 atoms, 120 k-points, bands at 5 k-points): 32 s on 16 vCPUs (AMD EPYC).", "Our DFT code, r²SCAN single point with band energies (4 atoms, 315 k-points, bands at 4 k-points): 5 s on 4 vCPUs (AMD EPYC).", "Our DFT code, r²SCAN DFPT Γ-point phonons, permittivity and Born charges with their ground state (4 atoms, 180 k-points, further k-points of its own for the field's response): 30 s on 4 vCPUs (Intel Xeon 6975P-C).", "pydefect, finite-size charge corrections, 58 runs: 2 to 4 s each on 4 vCPUs, summing to 2.5 min.", "Its runs, timed or not, include those on the perfect crystal, and any on an element, but not those behind its hull of competing phases."]}}